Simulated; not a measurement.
{"formula": "CuGa2AsTe2", "space_group": "I-4m2", "property": "Seebeck coefficient against doping and temperature", "of": {"carriers": "electrons"}, "method": {"name": "Boltzmann equation at a constant relaxation time, on r²SCAN's bands with spin–orbit coupling and without rVV10", "program": "The DFT code and BoltzTraP2 26.3.1", "known_error": "In our tests on 18 doped crystals with gaps under 1 eV in r²SCAN, it missed 76 measured coefficients by 24 μV/K in the median, and nine in ten by under 100. Our checks add no k-points between the lines that a note describes, so a value can occasionally be off by several times what they show, above all where many bands cross near an edge, as in a supercell."}, "notes": ["The undoped values hang on the gap, and the coefficient above all on the assumption that electrons and holes have the same relaxation time. At 300 K they hold only for a perfect crystal, since a real one's defects can outnumber so few carriers.", "Each mass is that of one parabolic band with as many electrons and the same conductivity or Seebeck coefficient. Those are of the electrons alone, and count the undoped crystal's own among them.", "The values without an axis are for grains of all orientations side by side.", "While one sign of carrier conducts, the coefficient depends on how the relaxation time changes with energy, and not on its length. The second set of values has scattering in proportion to the density of states, which in doped crystals missed measurements by more, nearly always falling short, and sometimes had the wrong sign.", "Doping only moves the Fermi level in the static crystal's bands, which is crude at 10²¹ per cm³. Phonon drag and polarons are left out, and whether the crystal can be so doped or so heated isn't calculated.", "The remaining notes are on the crystal's structure and ground state.", "The ground state's two gaps alone don't show whether spin–orbit coupling has inverted the bands.", "r²SCAN+rVV10 puts Cu's and Ag's filled d levels too high, so such a compound's gap is typically 0.6 to 1.1 eV too narrow, and can close.", "With spin–orbit coupling a gap in r²SCAN+rVV10 is usually too narrow, unless the bands are inverted, so it needn't be nearer the real one than the gap without."], "caution": "Some of these results are doubtful; see the notes after them.", "structure": {"cell": {"a": 4.141, "c": 17.755}, "sites": [["Cu", "2a", 0, 0, 0], ["Ga", "4e", 0, 0, 0.3266], ["As", "2c", 0, 0.5, 0.25], ["Te", "4f", 0, 0.5, 0.582]], "relaxed_in": "r²SCAN+rVV10", "starting_structure": "a calculated one, made by putting other elements into a structure from the Materials Project or the Crystallography Open Database and relaxing it with the learned potential PET-OMat"}, "values": {"net_doping_per_cm3": [1e+18, 1e+19, 1e+20, 1e+21], "seebeck_coefficient_microvolt_per_K": {"300 K": [-184, -151, -92, null], "600 K": [-352, -277, -156, null], "900 K": [-211, -305, -202, null]}, "seebeck_coefficient_with_scattering_by_density_of_states_microvolt_per_K": {"300 K": [null, 44, -14, null], "600 K": [-196, null, -2, null], "900 K": [-167, -122, -26, null]}, "seebeck_coefficient_by_axis_microvolt_per_K": {"a": {"300 K": [-185, -155, -94, null], "600 K": [-355, -281, -159, null], "900 K": [-210, -308, -205, null]}, "c": {"300 K": [null, -144, -88, null], "600 K": [-346, -266, -150, null], "900 K": [-214, -298, -192, null]}}, "conductivity_over_relaxation_time_1e18_per_ohm_m_s": {"300 K": [0.37, 2.1, 14, null], "600 K": [0.26, 1.7, 13, null], "900 K": [0.93, 1.7, 12, null]}, "conductivity_over_relaxation_time_by_axis_1e18_per_ohm_m_s": {"a": {"300 K": [0.38, 2.2, 15, null], "600 K": [0.27, 1.8, 14, null], "900 K": [1.0, 1.9, 13, null]}, "c": {"300 K": [null, 1.9, 11, null], "600 K": [0.22, 1.4, 11, null], "900 K": [0.75, 1.4, 9.6, null]}}, "undoped_seebeck_coefficient_microvolt_per_K": {"300 K": -363, "600 K": -230, "900 K": -183}, "undoped_seebeck_coefficient_with_scattering_by_density_of_states_microvolt_per_K": {"300 K": -478, "600 K": -248, "900 K": -171}, "undoped_seebeck_coefficient_by_axis_microvolt_per_K": {"a": {"300 K": -344, "600 K": -228, "900 K": -181}, "c": {"300 K": null, "600 K": -237, "900 K": -189}}, "undoped_conductivity_over_relaxation_time_1e18_per_ohm_m_s": {"300 K": null, "600 K": 0.14, "900 K": 0.88}, "undoped_conductivity_over_relaxation_time_by_axis_1e18_per_ohm_m_s": {"a": {"300 K": 0.0029, "600 K": 0.15, "900 K": 0.97}, "c": {"300 K": null, "600 K": 0.12, "900 K": 0.71}}, "undoped_carriers_of_each_sign_per_cm3": {"300 K": 5200000000000000.0, "600 K": 5.4e+17, "900 K": 4.5e+18}, "fermi_level_above_the_conduction_band_bottom_eV": {"300 K": [0.05, 0.14, 0.25, null], "600 K": [-0.05, 0.07, 0.23, null], "900 K": [-0.07, -0.01, 0.18, null]}, "conductivity_mass_in_electron_masses": {"300 K": [0.077, 0.13, 0.2, null], "600 K": [0.14, 0.17, 0.21, null], "900 K": [0.2, 0.2, 0.23, null]}, "seebeck_mass_in_electron_masses": {"300 K": [0.083, 0.29, 0.7, null], "600 K": [0.3, 0.43, 0.7, null], "900 K": [0.55, 0.58, 0.7, null]}, "highest_power_factor_over_relaxation_time_1e10_W_per_m_K2_s": {"300 K": 12, "600 K": 34, "900 K": 56}, "doping_at_that_power_factor_per_cm3": {"300 K": 2e+20, "600 K": 2e+20, "900 K": 2e+20}, "seebeck_coefficient_at_that_power_factor_microvolt_per_K": {"300 K": -79, "600 K": -126, "900 K": -144}, "with_a_coefficient_of_at_least_100_microvolt_per_K": {"highest_power_factor_over_relaxation_time_1e10_W_per_m_K2_s": {"300 K": 11}, "doping_at_that_power_factor_per_cm3": {"300 K": 8e+19}, "seebeck_coefficient_at_that_power_factor_microvolt_per_K": {"300 K": -100}}, "gap_of_these_bands_eV": 0.28}, "ground_state": {"method": "r²SCAN+rVV10", "program": "dft", "energy_above_hull_meV_per_atom": 17, "magnetic_order": "none"}, "notes_on_the_results": {"notes": ["The undoped crystal's own electrons and holes change the coefficient by 10 μV/K or more up to 10¹⁸ per cm³ at 600 K and up to 10¹⁹ at 900 K, and the second set's often at heavier doping and lower temperature too. Those values hang on the gap, and on giving electrons and holes the same relaxation time. r²SCAN usually makes a gap too narrow. HSE06 gives these bands a gap of 0.77 eV.", "The bands have a gap of 0.28 eV, against a gap of 0.42 eV without spin–orbit coupling.", "Within 0.3 eV of their bottom, the conduction bands have minima at Γ (one valley) and at a point near k = (0.36, 0, 0.99) (4 valleys, 0.14 eV higher). Here k is in the reciprocal axes of the conventional cell. Valleys with a barrier of under 15 meV between them count as one. Where two bands cross, the interpolation can make the crossing look like a valley.", "The sums count the calculated bands' states within 1.2 eV of the band edges, with BoltzTraP2's limit on the Fermi function's argument (fd._FD_XMAX) set to 60. For the second set, our script finds the mean squared velocity at each energy in bins of 0.005 meV, on up to eight randomly shifted k-meshes.", "BoltzTraP2 interpolated the bands from 417 k-points that symmetry leaves distinct, and misses further points near the edges by about 1 meV. The crystal's lattice planes lie up to 8.9 Å apart, so each k-point near a band edge was put on a line of 12 across the zone, at right angles to those planes. As a check, the sums were repeated with lines of half as many, and with a Fourier series that is smoother from one line to the next, and on a coarser mesh of the interpolated bands, each time with other random shifts. That changes the given tables of Seebeck coefficients and conductivities by 5% or less, with a coefficient's size taken as at least 86 μV/K and at most 500. Any that it changes by over 5%, or doesn't give, is null, as is an axis's coefficient wherever its conductivity is. So is any mass or power factor that rests on one, or itself changes by over 10%, or whose best doping isn't settled.", "A Seebeck coefficient is also null where the Fermi level would lie over 0.5 eV beyond the gap, which wasn't calculated.", "The highest power factor is sought among the dopings of 10¹⁷ to 10²¹ per cm³ that give the coefficient the carriers' own sign, and leave the Fermi level within 0.5 eV of the gap. At 300 K its coefficient is under 100 μV/K in size, so the carriers' own conduction of heat would leave a poor thermoelectric."]}, "run_times": {"this_property": ["r²SCAN single point, 2 runs (6 atoms): 8 s (64 k-points) and 9 s (243 k-points) on 4 vCPUs (AMD EPYC).", "r²SCAN single point with band energies, 2 runs (6 atoms, 144 k-points): 13 s (bands at 13 k-points) and 16 s (bands at 87 k-points) on 4 vCPUs (AMD EPYC).", "r²SCAN+SOC single point with band energies, 3 runs (6 atoms, 147 k-points): from 23 s (bands at 30 k-points) to 45 s (bands at 79 k-points) on 16 vCPUs (Intel Xeon), summing to 1.7 min.", "r²SCAN+SOC single point with band energies (6 atoms, 147 k-points, bands at 12 k-points): 47 s on 4 vCPUs (Intel Xeon).", "r²SCAN+SOC single point with band energies (6 atoms, 147 k-points, bands at 247 k-points): 5.0 min on 4 vCPUs (Intel Xeon).", "BoltzTraP2, band interpolation and Boltzmann transport, 4 runs (6 atoms, 12 bands): from 22 s to 48 s (both of those: 417 irreducible k-points) on 4 vCPUs, summing to 2.3 min.", "BoltzTraP2, band interpolation and search for valleys (6 atoms, 12 bands, 176 irreducible k-points): 7 s on 4 vCPUs (AMD EPYC).", "Together these used 63 vCPU-minutes."]}}